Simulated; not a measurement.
{"formula": "W3Mo", "space_group": "P4/mmm", "property": "core-level shift in X-ray photoemission", "of": {"line": "W 4f", "reference": "tungsten, in space group 229"}, "method": {"name": "r²SCAN without spin–orbit coupling, with a core electron lifted to the Fermi level on one atom in a supercell of 32 atoms, and the valence electrons relaxed (ΔSCF). Our own script subtracts the reference crystal's result", "program": "VASP 6.6.1", "known_error": "In our tests on 43 lines of metals it missed the measured shifts by 0.3 eV on average, and Pd's and Pt's in intermetallics were about 0.6 too high."}, "notes": ["The sites of W are numbered as the structure lists them, and a value without a site is the mean over its atoms.", "A positive shift is a higher binding energy than the reference's. The initial-state part is from the level's depth in the ground state, and the screening part is positive where the hole is screened less well than in the reference. Satellites, vibrations and surfaces are left out.", "The level's depth is from the crystal's own cell, and the screening part from two runs of the supercell with the same settings, with the hole and without. There the hole's atom is a species of its own, and the others may have softer PAW files.", "The reference was calculated at its measured structure."], "values": {"binding_energy_from_the_fermi_level_eV": 31.36, "binding_energy_shift_eV": -0.04, "initial_state_part_eV": -0.01, "screening_part_eV": -0.03, "binding_energy_from_the_fermi_level_by_site_eV": {"W1": 31.28, "W2": 31.4}, "binding_energy_shift_by_site_eV": {"W1": -0.12, "W2": 0.0}, "initial_state_part_by_site_eV": {"W1": -0.11, "W2": 0.04}, "screening_part_by_site_eV": {"W1": -0.01, "W2": -0.04}, "counted_from": "the Fermi level", "reference_counted_from": "the Fermi level"}, "structure": {"cell": {"a": 4.475, "c": 3.164}, "sites": [["W", "1a", 0, 0, 0], ["W", "2e", 0, 0.5, 0.5], ["Mo", "1c", 0.5, 0.5, 0]], "relaxed_in": "r²SCAN", "starting_structure": "a calculated one from the Alexandria database"}, "ground_state": {"method": "r²SCAN", "program": "our DFT code", "energy_above_hull_meV_per_atom": 3, "magnetic_order": "none"}, "run_times": {"this_property": ["VASP, r²SCAN ground state with its core levels, 2 runs: 26 s (1 atom, 24×24×24 k-mesh) and 88 s (4 atoms, 3,328 k-points) on 16 vCPUs (AMD EPYC).", "VASP, r²SCAN ΔSCF core-level binding energy from a ground state and a core-hole run, 3 runs: from 5.2 min (27 atoms, 4×4×4 k-mesh) to 13 min (32 atoms, 75 k-points) on 16 vCPUs, summing to 24 min.", "Together these used 7.0 vCPU-hours.", "Its runs, timed or not, include those on its reference."]}}